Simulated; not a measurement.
{"formula": "BaMgZn", "space_group": "P2_1/c", "property": "electric field gradients and quadrupole couplings", "method": {"name": "r²SCAN", "program": "dft", "known_error": "In our tests on 74 crystals, 83 quadrupole couplings of various elements lay typically 10% from the measured ones, and within 25% four times in five, though small ones can be far off."}, "notes": ["The gradients are for atoms at rest. Vzz is the tensor's principal value of largest size. A coupling is the size of eQVzz/h, for the isotope's tabulated quadrupole moment Q (Stone, IAEA, INDC(NDS)-0833, 2021)."], "caution": "Some of these results are doubtful; see the notes after them.", "structure": {"cell": {"a": 7.282, "b": 6.395, "c": 8.701, "beta": 111.45}, "sites": [["Ba", "4e", 0.1677, 0.1254, 0.3619], ["Mg", "4e", 0.4206, 0.61, 0.3051], ["Zn", "4e", 0.2266, 0.6237, 0.5367]], "relaxed_in": "r²SCAN", "starting_structure": "a calculated one from the Alexandria database"}, "values": {"sites": {"Ba": {"Vzz_1e21_V_per_m2": 5.21, "asymmetry": 0.88, "isotope": "137Ba", "quadrupole_coupling_size_MHz": 29.7, "highest_NQR_line_MHz": 16.6}, "Mg": {"Vzz_1e21_V_per_m2": -1.34, "asymmetry": 0.88, "isotope": "25Mg", "quadrupole_coupling_size_MHz": 6.43, "highest_NQR_line_MHz": 1.73}, "Zn": {"Vzz_1e21_V_per_m2": 2.03, "asymmetry": 0.75, "Vzz_axis": "at 70° to its shortest bond (to Mg)", "isotope": "67Zn", "quadrupole_coupling_size_MHz": 5.98, "highest_NQR_line_MHz": 1.65}}}, "ground_state": {"method": "r²SCAN", "program": "dft", "energy_above_hull_meV_per_atom": 43, "magnetic_order": "none"}, "notes_on_the_results": {"notes": ["At Ba and Mg, a coarser mesh of k-points may change the gradient by up to a quarter, or by 0.04 × 10²¹ V/m² where it is small.", "Where the asymmetry is near 1, Vzz's sign and axis say little.", "The remaining notes are on the crystal's structure and ground state.", "Another structure of this formula, one from Alexandria in space group C2/m, lies 12 meV per atom below the crystal."]}, "run_times": {"this_property": ["r²SCAN single point with electric field gradients, 2 runs (12 atoms): 22 s (240 k-points) and 25 s (490 k-points) on 16 vCPUs (Intel Xeon)."]}}